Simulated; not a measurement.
{"formula": "NpSb3S6", "space_group": "P2_1/m", "property": "Bader charges", "method": {"name": "r²SCAN+rVV10, with Bader's analysis of the density", "program": "our DFT code", "known_error": "In our tests on over 100 crystals, our DFT code's and VASP's mean charges of an element differed by 0.01 e in the median, and by about 0.3 e at most, in perchlorates, where our DFT code's match a calculation with all the electrons."}, "notes": ["Sites are numbered by element in the order of the structure's list, and are given only where an element's atoms differ by 0.05 e or more.", "A Bader charge is not an oxidation state: in a salt it's usually smaller, and in an alloy it also counts how the atoms share the space.", "Our own script averages the atoms' charges, and gives any maximum of the density on a bond between two like atoms of a non-metal or metalloid to those atoms.", "The values leave out spin–orbit coupling.", "The remaining notes are on the crystal's structure and ground state.", "A partly filled 5f shell has several states in r²SCAN, and a calculation can end in one that is up to 0.1 eV per atom above the lowest, with another gap and another ranking of the magnetic orders.", "The ground state's moments on neptunium are the spins alone, without the orbital moments that spin–orbit coupling brings. The real moments on neptunium, and their order, may be quite different, or they may vanish.", "r²SCAN puts the filled 5f levels of neptunium too high and the empty ones too low, so the real gap may be much wider than r²SCAN's.", "The ground state's band edges weren't searched for again with spin–orbit coupling, so its gap with that may be too wide. The ground state's two gaps alone don't show whether spin–orbit coupling has inverted the bands.", "With spin–orbit coupling a gap in r²SCAN+rVV10 is usually too narrow, unless the bands are inverted, so it needn't be nearer the real one than the gap without.", "r²SCAN+rVV10 can choose the wrong magnetic order, or give one to a crystal that really has none."], "caution": "The crystal's structure or ground state is in some doubt; see the notes after the results.", "values": {"mean_charges_e": {"Np": 1.88, "Sb": 1.26, "S": -0.94}, "charges_of_unlike_sites_e": {"Sb1": 1.26, "Sb2": 1.24, "Sb3": 1.29, "S1": -0.82, "S2": -0.87, "S3": -0.84, "S4": -1.0, "S5": -1.01, "S6": -1.12}, "mean_basin_volumes_Å3": {"Np": 19.9, "Sb": 23.3, "S": 26.4}}, "structure": {"cell": {"a": 11.242, "b": 3.85, "c": 11.606, "beta": 98.85}, "sites": [["Np", "2e", 0.1831, 0.25, 0.0245], ["Sb", "2e", 0.3383, 0.25, 0.4112], ["Sb", "2e", 0.5766, 0.25, 0.1645], ["Sb", "2e", 0.9775, 0.25, 0.6994], ["S", "2e", 0.1197, 0.25, 0.4442], ["S", "2e", 0.2751, 0.25, 0.7927], ["S", "2e", 0.6242, 0.25, 0.4463], ["S", "2e", 0.6209, 0.25, 0.9638], ["S", "2e", 0.7913, 0.25, 0.7858], ["S", "2e", 0.9558, 0.25, 0.1167]], "relaxed_in": "r²SCAN+rVV10", "starting_structure": "a calculated one from the Alexandria database"}, "ground_state": {"method": "r²SCAN+rVV10", "program": "our DFT code", "energy_above_hull_meV_per_atom": 14, "magnetic_order": "antiferromagnetic", "kind_of_order_is_decided_in_this_method": false}, "notes_on_the_results": {"notes": ["The remaining notes are on the crystal's structure and ground state.", "The magnetic order is undecided, since the lowest states are too close to rank with confidence.", "The gap depends on the order: in r²SCAN+rVV10 and on the same k-points, another state, with a net moment of 4.0 μB per formula unit, has a gap that is 0.12 eV narrower."]}, "run_times": {"this_property": ["Our DFT code, r²SCAN+rVV10 single point with Bader charges (40 atoms, 48 k-points, spin-polarised): 5.2 min on 16 vCPUs (Intel Xeon)."]}}